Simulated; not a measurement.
{"formula": "Er2CI2", "space_group": "P-3m1", "property": "relaxed structure and formation energy", "method": {"name": "r²SCAN+rVV10", "program": "our DFT code", "known_error": "On layered crystals in our tests, it missed measured formation enthalpies by 0.08 eV per atom and volumes by 1.9% on average. Its competing phases and elements may have used any of our builds. Put on one zero, their energies agreed within 0.13 meV per atom in nine of ten, but about one magnetic run in fifty ended in another state."}, "notes": ["A learned potential took the relaxation's first steps, and DFT finished it. No distortion of lower symmetry was looked for, except any that an order of spins or orbitals brings, so the crystal may be unstable against one.", "The values with spin–orbit coupling rest on a further run, with no atom moved. All the others leave it out. In our tests on six compounds, our DFT code and VASP differed by 0.01 eV per atom on average in the coupling's effect on the formation energy.", "The hull is built from a list of measured and predicted phases of these elements, in the same method. Most of those were relaxed by a learned potential and then loosely by DFT, which in a few left the potential's cell as it was.", "Our list of phases has no other structure of this formula, so none was compared.", "Er is calculated as trivalent, with its 4f electrons held in the core, so their moment and levels are left out. Its PAW file is pslibrary's, regenerated with an added f projector that was set by agreement with VASP.", "Holding 4f in the core leaves false steps in formation energy from one lanthanide to the next. The energy above the hull mostly cancels these steps. A frozen 4f shell overstates the lanthanides' contraction. In our r²SCAN tests against measured cells, insulators' volumes were typically 2% too large with Pr or Nd and 1 to 2% too small with Dy to Tm, against 0.5% too large with Y, La or Lu.", "With spin–orbit coupling a gap in r²SCAN+rVV10 is usually too narrow, so it needn't be nearer the real one than the gap without.", "Its values with spin–orbit coupling are our DFT code's without it, plus the changes that VASP finds in r²SCAN, since our DFT code can't add it with our PAW files that hold 4f electrons in the core."], "caution": "Some of these results are doubtful; see the notes after them.", "values": {"formation_energy_eV_per_atom": -1.225, "energy_above_hull_meV_per_atom": 0, "band_gap_eV": 0.69, "gap_is_direct": false, "least_direct_gap_eV": 1.18, "density_g_per_cm3": 7.65, "volume_Å3_per_atom": 26.06, "magnetic_order_without_4f_moments": "none", "formation_energy_with_spin_orbit_eV_per_atom": -1.207, "band_gap_with_spin_orbit_eV": 0.41, "least_direct_gap_with_spin_orbit_eV": 1.12, "dimensions_of_bonding": 2, "is_polar": false, "nearest_neighbours_Å": {"Er–C": 2.54, "Er–I": 3.06}, "neighbours": {"Er": "3 C at 2.54 Å, 3 I at 3.06 Å and 3 Er at 3.38 Å [ErC₃I₃ octahedron, angles 77 to 97°]", "C": "6 Er at 2.54 Å", "I": "3 Er at 3.06 Å"}, "lowest_mixture_of_other_formulas": [{"formula": "Er2CI3", "space_group": "P2_1/c", "share_of_atoms": 0.6, "formation_energy_eV_per_atom": -1.345, "structure_is_by_analogy": true}, {"formula": "Er2CI", "space_group": "P6_3/mmc", "share_of_atoms": 0.4, "formation_energy_eV_per_atom": -0.996, "structure_is_by_analogy": true}], "energy_above_that_mixture_meV_per_atom": -19}, "structure": {"cell": {"a": 3.807, "c": 10.377}, "sites": [["Er", "2d", "1/3", "2/3", 0.1234], ["C", "1a", 0, 0, 0], ["I", "2d", "1/3", "2/3", 0.671]], "relaxed_in": "r²SCAN+rVV10", "before_relaxation": {"source": "a calculated one, made by putting other elements into a structure from the Materials Project or the Crystallography Open Database and relaxing it with the learned potential PET-OMat", "space_group": "P-3m1", "cell": {"a": 3.832, "c": 11.229}, "sites": [["Er", "2d", "1/3", "2/3", 0.1146], ["C", "1a", 0, 0, 0], ["I", "2d", "1/3", "2/3", 0.6935]]}}, "notes_on_the_results": {"notes": ["With a gap as narrow as this crystal's, r²SCAN+rVV10 can put the wrong valley lowest, as it does in Ge.", "Through its 3 C and 3 I, Er shares edges with 9 Er, and corners with 3 Er (Er–C–Er 180°).", "The strongest bonds, judged by their lengths, form layers, and the shortest contact between those is I–I at 4.18 Å.", "The formation energy is relative to hcp Er (taken without spin, though weak 5d moments would lower that metal by about 20 meV per atom in r²SCAN with 4f frozen), graphite and solid I₂.", "No moments survive from a start with parallel spins.", "The band gap is indirect, from Γ to M. The least direct gap lies at M.", "In VASP's r²SCAN, the gap with spin–orbit coupling is 0.45 eV, against 0.72 eV without it. Its band edges weren't searched for again with spin–orbit coupling, so its gap with that may be too wide.", "At its size, the gap in r²SCAN+rVV10 is typically 20 to 40% too narrow, by our tests, and can be under half the real one."]}, "run_times": {"relaxation_and_ground_state": ["Our DFT code, r²SCAN+rVV10 single point, 2 runs (5 atoms): 11 s (72 k-points, spin-polarised) and 13 s (400 k-points) on 4 vCPUs (Intel Xeon).", "Our DFT code, r²SCAN+rVV10 relaxation, 2 runs (5 atoms, 144 k-points): 11 s (2 steps) and 25 s (8 steps) on 4 vCPUs (Intel Xeon).", "Our DFT code, r²SCAN+rVV10 relaxation (5 atoms, 400 k-points, 3 steps): 5 s on 16 vCPUs (Intel Xeon).", "Our DFT code, r²SCAN+rVV10 single point with band energies, 3 runs (5 atoms, 192 k-points): from 10 s (bands at 11 k-points) to 18 s (bands at 111 k-points) on 4 vCPUs (Intel Xeon), summing to 41 s."]}}